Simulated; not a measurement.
{"formula": "C28H34N4", "space_group": "P-1", "property": "electric field gradients and quadrupole couplings", "method": {"name": "r²SCAN+rVV10", "program": "dft", "known_error": "In our tests on 74 crystals, 83 quadrupole couplings of various elements lay typically 10% from the measured ones, and within 25% four times in five, though small ones can be far off."}, "notes": ["The gradients are for atoms at rest. Vzz is the tensor's principal value of largest size. A coupling is the size of eQVzz/h, for the isotope's tabulated quadrupole moment Q (Stone, IAEA, INDC(NDS)-0833, 2021). A site's number counts its element's sites in the structure's order.", "Our tests had no ²H, and no ¹⁴N in a molecule. Where water or a CH₃, NH₃ or NH₄ group turns, a measured coupling is an average, and can be far smaller.", "The remaining notes are on the crystal's structure and ground state.", "In a crystal of molecules, the gap in r²SCAN+rVV10 was typically 35 to 45% narrower than by G₀W₀ in our tests."], "values": {"sites": {"C1": {"Vzz_1e21_V_per_m2": -0.47, "asymmetry": 0.78}, "C2": {"Vzz_1e21_V_per_m2": 2.1, "asymmetry": 0.36}, "C3": {"Vzz_1e21_V_per_m2": -0.56, "asymmetry": 0.65}, "C4": {"Vzz_1e21_V_per_m2": 2.82, "asymmetry": 0.29}, "C5": {"Vzz_1e21_V_per_m2": 2.77, "asymmetry": 0.23}, "C6": {"Vzz_1e21_V_per_m2": 3.53, "asymmetry": 0.25}, "C7": {"Vzz_1e21_V_per_m2": 2.73, "asymmetry": 0.03}, "C8": {"Vzz_1e21_V_per_m2": 3.03, "asymmetry": 0.19}, "C9": {"Vzz_1e21_V_per_m2": 2.8, "asymmetry": 0.2}, "C10": {"Vzz_1e21_V_per_m2": 2.56, "asymmetry": 0.76}, "C11": {"Vzz_1e21_V_per_m2": 2.78, "asymmetry": 0.29}, "C12": {"Vzz_1e21_V_per_m2": 3.3, "asymmetry": 0.28}, "C13": {"Vzz_1e21_V_per_m2": 1.89, "asymmetry": 0.35}, "C14": {"Vzz_1e21_V_per_m2": 1.81, "asymmetry": 0.58}, "H1": {"Vzz_1e21_V_per_m2": 2.84, "asymmetry": 0.03, "isotope": "2H", "quadrupole_coupling_size_MHz": 0.196, "highest_NQR_line_MHz": 0.148}, "H2": {"Vzz_1e21_V_per_m2": 2.83, "asymmetry": 0.03, "isotope": "2H", "quadrupole_coupling_size_MHz": 0.196, "highest_NQR_line_MHz": 0.148}, "H3": {"Vzz_1e21_V_per_m2": 2.79, "asymmetry": 0.03, "isotope": "2H", "quadrupole_coupling_size_MHz": 0.193, "highest_NQR_line_MHz": 0.146}, "H4": {"Vzz_1e21_V_per_m2": 2.71, "asymmetry": 0.03, "isotope": "2H", "quadrupole_coupling_size_MHz": 0.187, "highest_NQR_line_MHz": 0.142}, "H5": {"Vzz_1e21_V_per_m2": 2.66, "asymmetry": 0.06, "isotope": "2H", "quadrupole_coupling_size_MHz": 0.184, "highest_NQR_line_MHz": 0.141}, "H6": {"Vzz_1e21_V_per_m2": 2.85, "asymmetry": 0.07, "isotope": "2H", "quadrupole_coupling_size_MHz": 0.197, "highest_NQR_line_MHz": 0.151}, "H7": {"Vzz_1e21_V_per_m2": 2.91, "asymmetry": 0.06, "isotope": "2H", "quadrupole_coupling_size_MHz": 0.201, "highest_NQR_line_MHz": 0.154}, "H8": {"Vzz_1e21_V_per_m2": 2.84, "asymmetry": 0.05, "isotope": "2H", "quadrupole_coupling_size_MHz": 0.196, "highest_NQR_line_MHz": 0.15}, "H9": {"Vzz_1e21_V_per_m2": 2.81, "asymmetry": 0.03, "isotope": "2H", "quadrupole_coupling_size_MHz": 0.194, "highest_NQR_line_MHz": 0.147}, "H10": {"Vzz_1e21_V_per_m2": 2.89, "asymmetry": 0.07, "isotope": "2H", "quadrupole_coupling_size_MHz": 0.199, "highest_NQR_line_MHz": 0.153}, "H11": {"Vzz_1e21_V_per_m2": 2.67, "asymmetry": 0.03, "isotope": "2H", "quadrupole_coupling_size_MHz": 0.184, "highest_NQR_line_MHz": 0.139}, "H12": {"Vzz_1e21_V_per_m2": 2.89, "asymmetry": 0.05, "isotope": "2H", "quadrupole_coupling_size_MHz": 0.2, "highest_NQR_line_MHz": 0.152}, "H13": {"Vzz_1e21_V_per_m2": 2.76, "asymmetry": 0.06, "isotope": "2H", "quadrupole_coupling_size_MHz": 0.191, "highest_NQR_line_MHz": 0.146}, "H14": {"Vzz_1e21_V_per_m2": 2.9, "asymmetry": 0.06, "isotope": "2H", "quadrupole_coupling_size_MHz": 0.2, "highest_NQR_line_MHz": 0.153}, "H15": {"Vzz_1e21_V_per_m2": 2.72, "asymmetry": 0.06, "isotope": "2H", "quadrupole_coupling_size_MHz": 0.188, "highest_NQR_line_MHz": 0.144}, "H16": {"Vzz_1e21_V_per_m2": 2.62, "asymmetry": 0.03, "isotope": "2H", "quadrupole_coupling_size_MHz": 0.181, "highest_NQR_line_MHz": 0.137}, "H17": {"Vzz_1e21_V_per_m2": 2.57, "asymmetry": 0.05, "isotope": "2H", "quadrupole_coupling_size_MHz": 0.178, "highest_NQR_line_MHz": 0.135}, "N1": {"Vzz_1e21_V_per_m2": -12.1, "asymmetry": 0.03, "Vzz_axis": "at 74° to its shortest bond (to C)", "isotope": "14N", "quadrupole_coupling_size_MHz": 5.98, "highest_NQR_line_MHz": 4.54}, "N2": {"Vzz_1e21_V_per_m2": -9.2, "asymmetry": 0.21, "Vzz_axis": "at 56° to its shortest bond (to C)", "isotope": "14N", "quadrupole_coupling_size_MHz": 4.55, "highest_NQR_line_MHz": 3.65}}}, "structure": {"cell": {"a": 7.024, "b": 8.627, "c": 9.593, "alpha": 81.8, "beta": 84.3, "gamma": 76.01}, "sites": [["C", "2i", -0.016, 0.212, 0.023], ["C", "2i", 0.1523, 0.2938, 0.0266], ["C", "2i", 0.173, 0.3281, 0.176], ["C", "2i", 0.1781, 0.7052, 0.4014], ["C", "2i", 0.1831, 0.8648, 0.3881], ["C", "2i", 0.2445, 0.4355, 0.5424], ["C", "2i", 0.2474, 0.6003, 0.5218], ["C", "2i", 0.2615, 0.9247, 0.4932], ["C", "2i", 0.3097, 0.3431, 0.6639], ["C", "2i", 0.3236, 0.6613, 0.6295], ["C", "2i", 0.3303, 0.8253, 0.6115], ["C", "2i", 0.3827, 0.4142, 0.7654], ["C", "2i", 0.4411, 0.0639, 0.0448], ["C", "2i", 0.4613, 0.3113, 0.8971], ["H", "2i", 0.0321, 0.8063, 0.0852], ["H", "2i", 0.0098, 0.0943, 0.0869], ["H", "2i", 0.0398, 0.4111, 0.2129], ["H", "2i", 0.1539, 0.7153, 0.935], ["H", "2i", 0.1166, 0.4096, 0.9599], ["H", "2i", 0.1201, 0.6572, 0.3203], ["H", "2i", 0.1246, 0.9458, 0.2973], ["H", "2i", 0.1902, 0.3848, 0.4612], ["H", "2i", 0.1912, 0.2176, 0.2504], ["H", "2i", 0.2662, 0.0508, 0.4809], ["H", "2i", 0.2991, 0.3802, 0.1807], ["H", "2i", 0.3079, 0.2167, 0.6855], ["H", "2i", 0.3344, 0.0128, 0.1158], ["H", "2i", 0.3906, 0.8698, 0.6935], ["H", "2i", 0.394, 0.7623, 0.1323], ["H", "2i", 0.4578, 0.9057, 0.8882], ["H", "2i", 0.4857, 0.3893, 0.9716], ["N", "2i", 0.3352, 0.2044, 0.958], ["N", "2i", 0.3901, 0.567, 0.7492]], "relaxed_in": "r²SCAN+rVV10", "starting_structure": "a measured one from the Crystallography Open Database"}, "ground_state": {"method": "r²SCAN+rVV10", "program": "dft", "energy_above_hull_meV_per_atom": 139, "magnetic_order": "none"}, "notes_on_the_results": {"notes": ["By Löwdin's projections, N1's p orbital along the axis of Vzz holds 1.71 electrons, and the two across it 1.13 each on average; N2's p orbital along the axis of Vzz holds 1.61 electrons, and the two across it 1.15 each on average. These counts move charge from anions to cations, so they compare only between sites with like neighbours, and to about 0.03 electron. In our tests such counts followed large changes of a gradient, but not always those of about 10%.", "The remaining notes are on the crystal's structure and ground state.", "Its volume ends 5% smaller than in the measured structure from which it began. The calculation leaves out thermal and zero-point expansion."]}, "run_times": {"this_property": ["r²SCAN+rVV10 single point with electric field gradients (66 atoms, 80 k-points): 22 s on 16 vCPUs (AMD EPYC).", "r²SCAN+rVV10 single point (66 atoms, 80 k-points): 36 s on 16 vCPUs (AMD EPYC).", "Together these used 15 vCPU-minutes."]}}